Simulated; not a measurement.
{"material": "amorphous SiO₂/largely crystalline HfO₂ with an oxide layer of 75% Sc and 25% Zr", "family": "dipole layers between amorphous silica and largely crystalline hafnia", "design": {"dopant": "Sc", "codopant": "Zr", "share": 25}, "added_cations_1e14_per_cm2": {"Sc": 5.44, "Zr": 1.81}, "method": "Learned potentials made this structure. NEP89 quenched the two films, and PET-MAD relaxed them, and then, with every mass set to 25 u, melted the middle of the stack at 5000 K, held it at 3200 K for 4.5 ps, cooled it to 1400 K in 9 ps and then to 100 K, and relaxed it. r²SCAN at 500 eV (PAW, Γ point, dipole correction) then relaxed it for up to 12 steps, towards 0.12 eV/Å. Atoms tagged 0 stayed where the potentials put them, and those tagged 2 moved as one body. The undoped stacks' and crystalline oxides' values were calculated beforehand in the DFT code, with the same PAW files. A threshold shift is the vacuum step of a blank, which is the same stack with a layer of HfO₂, less this stack's.", "check_against_measurements": "This method missed its check: for six elements, differences between mean shifts were 0.32 V off, where 0.25 was allowed and predicting no change gives 0.44. That supports a large change's direction, and not its size. The other quantities are unchecked. Measured with Sc alone, in other stacks: −0.05 V for a whole film of its oxide, with fixed charge taken out (Adachi et al., ECS Transactions 11(4), 157, 2007). No measured shift was compared for Zr.", "limits": "There is no silicon channel, gate metal or fixed charge, and the layer was put at the interface by hand. The potentials have no explicit long-range electrostatics. PET-MAD's energies favour large dipoles more than r²SCAN's do, so it probably exaggerates differences between layers. The slab's free faces can set its gap. The melt's height is fixed by an assumed volume for each oxide, which the added thickness mostly repeats.", "note": "This is one small glass. Its step scatters from glass to glass by 0.6 to 1.2 V, depending on the layer, so only the mean of many is a prediction. A state's shares are as the DFT code divides it among the atoms, and another division would give other shares.", "zero_of_the_shifts": "The blank only adds HfO₂ to HfO₂, which should shift nothing, yet its vacuum step lies 0.26 ± 0.05 V from that of the stack with no layer, for an unknown cause. So the zero of these shifts is unsure by about that much, and those from the blank were mostly more negative than the measured ones. This layer's mean shift is negative from the blank and positive from the stack with no layer, so the calculation doesn't show which way it moves a threshold.", "threshold_shift_of_all_cells_V": {"mean": -0.124, "standard_error": 0.065, "cells": 127, "mean_from_the_stack_with_no_layer": 0.14}, "r2SCAN": {"vacuum_step_hafnia_less_silica_eV": -1.556, "slab_gap_eV": 4.186, "highest_filled_state_shares": {"O": 0.94, "Si": 0.0, "Hf": 0.06, "Zr": 0.0, "Sc": 0.0}, "lowest_empty_state_shares": {"O": 0.39, "Si": 0.0, "Hf": 0.59, "Zr": 0.0, "Sc": 0.02}, "threshold_shift_V": -0.14, "largest_force_left_eV_per_angstrom": 0.103, "dopants": {"Sc": {"effective_coordination_number": 4.68, "oxygen_bond_angstrom": 2.067, "share_of_its_oxygens_on_Si": 0.32, "share_of_its_oxygens_on_Hf": 0.73}, "Zr": {"effective_coordination_number": 4.37, "oxygen_bond_angstrom": 2.011, "share_of_its_oxygens_on_Si": 0.5, "share_of_its_oxygens_on_Hf": 0.5}}, "Si_O_Si_bridges": 43, "oxygens_on_one_Si": 10, "O_O_bonds": 0}, "structure_from_the_learned_potentials": {"cell_angstrom": [10.5, 10.5, 29.0], "elements": "O O O O O Si Si O O O O O O O Si O O Si O O O Si Si Si Si O O Si O O O Si O Si O O O O O O O Si O O O Si O Si O O Si Si O O Si O Si O O Si Si O O O Si O Si O O Si O Si O O O O Hf Hf O Hf Hf O O O O O O O O Hf O O Hf Hf O Hf O Hf Hf O O O Hf O Hf Hf O Hf O Hf O O O O Hf O Hf Hf O Hf O Hf O Hf O O O O O O O O O O O O O O O Hf Hf Hf O O O Zr O O Sc Sc O O Sc O O Zr O O O Sc O O O Sc Sc", "tags": "000100001100000111100001011101001111100100100110101111101101001110011110211212212211111222212122211111211222112122121222111211122212112221212112111111111111111111111", "positions_angstrom": [[8.595, 2.858, 5.377], [7.49, 2.323, 7.687], [4.572, 2.184, 7.971], [3.854, 3.37, 12.307], [8.938, 7.068, 8.628], [7.246, 3.088, 6.278], [4.482, 1.883, 6.382], [7.182, 4.684, 6.56], [6.145, 4.229, 12.823], [4.757, 0.201, 9.656], [0.291, 10.341, 8.041], [3.583, 8.041, 5.925], [9.866, 8.601, 6.335], [5.073, 6.066, 6.489], [10.054, 2.414, 5.979], [9.835, 4.684, 11.785], [1.481, 5.97, 12.734], [4.614, 1.813, 9.546], [3.135, 2.142, 10.109], [5.875, 2.416, 5.698], [7.478, 7.368, 6.527], [3.532, 6.531, 6.529], [8.811, 2.454, 8.609], [4.464, 8.6, 12.162], [6.568, 6.095, 7.064], [8.85, 3.802, 9.459], [2.226, 10.12, 10.466], [2.902, 3.469, 11.009], [2.935, 6.519, 8.05], [3.376, 4.731, 10.069], [10.207, 0.818, 5.641], [3.209, 9.513, 6.513], [0.14, 5.899, 15.095], [10.022, 8.646, 11.744], [0.881, 9.024, 12.51], [2.274, 7.447, 14.87], [9.026, 1.16, 9.553], [2.65, 5.409, 5.715], [6.499, 6.269, 8.685], [5.658, 2.588, 10.552], [4.184, 0.282, 6.137], [2.167, 3.931, 6.256], [1.101, 5.822, 9.909], [8.343, 9.506, 8.154], [10.048, 2.59, 7.589], [7.689, 6.709, 9.69], [5.655, 1.59, 13.068], [9.527, 10.202, 9.051], [7.635, 5.513, 10.787], [0.786, 3.398, 5.553], [1.644, 6.033, 14.375], [1.98, 10.129, 12.066], [9.976, 9.442, 10.36], [4.114, 8.389, 10.576], [0.518, 5.778, 11.444], [2.064, 4.099, 7.891], [3.551, 9.615, 9.647], [3.396, 9.697, 12.774], [1.741, 9.798, 5.917], [8.476, 4.171, 10.996], [8.673, 8.107, 7.359], [3.147, 9.31, 8.115], [10.024, 7.086, 11.44], [7.2, 7.043, 13.258], [7.305, 8.313, 12.246], [3.262, 2.797, 5.852], [2.335, 5.307, 8.961], [7.368, 7.979, 10.644], [5.958, 9.202, 12.415], [5.436, 2.896, 12.192], [8.172, 9.129, 16.038], [0.245, 10.005, 6.451], [3.986, 2.649, 23.556], [4.847, 2.606, 19.97], [2.7, 8.568, 17.516], [1.544, 2.648, 23.617], [9.08, 1.112, 19.504], [2.693, 4.398, 23.191], [9.194, 7.898, 21.603], [1.214, 9.688, 18.357], [0.105, 6.147, 22.093], [9.234, 9.653, 23.553], [5.316, 6.279, 19.924], [1.344, 1.019, 12.644], [2.436, 9.403, 19.871], [5.102, 9.598, 19.954], [5.14, 7.883, 17.737], [9.234, 2.652, 23.555], [6.792, 2.65, 23.61], [2.692, 0.898, 23.19], [6.473, 0.9, 21.792], [10.352, 6.151, 20.012], [7.939, 4.4, 23.184], [4.237, 4.582, 19.408], [1.544, 9.646, 23.616], [0.107, 2.65, 22.087], [9.196, 0.906, 21.599], [6.474, 9.63, 17.208], [4.079, 0.76, 19.481], [10.342, 4.253, 17.854], [4.994, 9.501, 15.605], [10.384, 0.964, 17.957], [2.693, 7.897, 23.193], [0.256, 10.485, 15.526], [6.583, 6.325, 17.777], [5.355, 6.15, 22.083], [6.469, 4.4, 21.793], [7.94, 7.899, 23.185], [6.895, 0.818, 15.903], [6.649, 2.447, 17.348], [3.946, 0.9, 21.605], [7.499, 8.214, 18.423], [6.793, 6.15, 23.608], [3.986, 9.652, 23.562], [9.172, 7.734, 19.443], [3.944, 7.904, 21.606], [3.784, 7.864, 19.417], [7.942, 0.9, 23.182], [1.221, 0.899, 21.801], [0.108, 9.648, 22.086], [3.002, 3.607, 18.029], [9.213, 4.456, 19.498], [2.932, 6.1, 19.155], [5.355, 2.65, 22.084], [1.369, 3.561, 11.392], [10.316, 2.756, 14.134], [5.809, 4.432, 18.021], [1.219, 4.4, 21.805], [1.546, 6.147, 23.623], [3.989, 6.15, 23.559], [10.119, 9.657, 19.893], [6.794, 9.651, 23.611], [10.325, 8.12, 17.789], [0.024, 2.662, 19.962], [9.19, 4.406, 21.6], [3.942, 4.404, 21.603], [9.234, 6.149, 23.564], [7.848, 0.409, 18.143], [1.221, 7.894, 21.804], [1.249, 1.402, 14.7], [5.355, 9.651, 22.087], [1.209, 2.701, 18.192], [4.411, 7.173, 12.934], [6.471, 7.901, 21.794], [5.32, 2.914, 15.871], [5.687, 5.912, 13.762], [8.337, 2.8, 11.794], [8.707, 9.061, 12.617], [3.39, 3.435, 15.973], [9.393, 7.524, 16.055], [5.274, 6.337, 15.7], [5.319, 0.844, 17.89], [5.17, 1.043, 14.84], [8.452, 2.747, 16.425], [2.692, 4.876, 14.842], [3.872, 7.925, 15.976], [3.187, 1.579, 15.081], [7.954, 5.929, 19.24], [8.132, 6.096, 16.485], [9.891, 4.035, 15.846], [2.357, 0.992, 18.418], [1.178, 2.841, 16.206], [7.955, 2.814, 19.199], [10.313, 2.606, 12.187], [8.942, 0.563, 16.262]]}, "structure_after_r2SCAN": {"cell_angstrom": [10.5, 10.5, 29.0], "elements": "O O O O O Si Si O O O O O O O Si O O Si O O O Si Si Si Si O O Si O O O Si O Si O O O O O O O Si O O O Si O Si O O Si Si O O Si O Si O O Si Si O O O Si O Si O O Si O Si O O O O Hf Hf O Hf Hf O O O O O O O O Hf O O Hf Hf O Hf O Hf Hf O O O Hf O Hf Hf O Hf O Hf O O O O Hf O Hf Hf O Hf O Hf O Hf O O O O O O O O O O O O O O O Hf Hf Hf O O O Zr O O Sc Sc O O Sc O O Zr O O O Sc O O O Sc Sc", "tags": "000100001100000111100001011101001111100100100110101111101101001110011110211212212211111222212122211111211222112122121222111211122212112221212112111111111111111111111", "positions_angstrom": [[8.595, 2.858, 5.377], [7.49, 2.323, 7.687], [4.572, 2.184, 7.971], [3.968, 3.387, 12.276], [8.938, 7.068, 8.628], [7.246, 3.088, 6.278], [4.482, 1.883, 6.382], [7.182, 4.684, 6.56], [6.297, 4.138, 12.755], [4.797, 0.182, 9.637], [0.291, 10.341, 8.041], [3.583, 8.041, 5.925], [9.866, 8.601, 6.335], [5.073, 6.066, 6.489], [10.054, 2.414, 5.979], [9.868, 4.651, 11.768], [1.557, 5.96, 12.662], [4.644, 1.791, 9.53], [3.183, 2.131, 10.134], [5.875, 2.416, 5.698], [7.478, 7.368, 6.527], [3.532, 6.531, 6.529], [8.811, 2.454, 8.609], [4.513, 8.544, 12.135], [6.568, 6.095, 7.064], [8.859, 3.811, 9.442], [2.27, 10.057, 10.427], [2.968, 3.475, 11.011], [2.935, 6.519, 8.05], [3.394, 4.741, 10.056], [10.207, 0.818, 5.641], [3.209, 9.513, 6.513], [0.242, 5.779, 14.996], [10.044, 8.614, 11.718], [0.912, 8.978, 12.472], [2.35, 7.367, 14.811], [9.034, 1.16, 9.551], [2.65, 5.409, 5.715], [6.499, 6.269, 8.685], [5.722, 2.571, 10.487], [4.184, 0.282, 6.137], [2.167, 3.931, 6.256], [1.087, 5.802, 9.88], [8.343, 9.506, 8.154], [10.048, 2.59, 7.589], [7.697, 6.696, 9.684], [5.726, 1.508, 12.964], [9.527, 10.202, 9.051], [7.654, 5.502, 10.785], [0.786, 3.398, 5.553], [1.741, 5.957, 14.296], [2.024, 10.06, 12.015], [9.995, 9.428, 10.346], [4.186, 8.352, 10.543], [0.545, 5.75, 11.423], [2.064, 4.099, 7.891], [3.607, 9.582, 9.627], [3.428, 9.623, 12.74], [1.741, 9.798, 5.917], [8.498, 4.158, 10.987], [8.673, 8.107, 7.359], [3.147, 9.31, 8.115], [10.036, 7.05, 11.438], [7.264, 7.003, 13.224], [7.342, 8.29, 12.237], [3.262, 2.797, 5.852], [2.335, 5.307, 8.961], [7.38, 7.968, 10.634], [5.991, 9.168, 12.423], [5.529, 2.839, 12.13], [8.324, 8.991, 15.906], [0.245, 10.005, 6.451], [4.194, 2.478, 23.415], [5.027, 2.429, 19.826], [2.871, 8.411, 17.412], [1.753, 2.477, 23.475], [9.254, 0.953, 19.366], [2.902, 4.226, 23.05], [9.402, 7.726, 21.461], [1.394, 9.546, 18.236], [0.314, 5.976, 21.951], [9.443, 9.481, 23.411], [5.523, 6.113, 19.769], [1.411, 0.972, 12.537], [2.64, 9.274, 19.743], [5.31, 9.432, 19.811], [5.315, 7.731, 17.601], [9.442, 2.48, 23.414], [7.001, 2.478, 23.468], [2.901, 0.726, 23.049], [6.682, 0.729, 21.65], [10.546, 5.982, 19.87], [8.148, 4.228, 23.042], [4.423, 4.407, 19.275], [1.752, 9.474, 23.474], [0.315, 2.478, 21.945], [9.405, 0.734, 21.457], [6.639, 9.469, 17.083], [4.249, 0.58, 19.34], [10.496, 4.09, 17.724], [5.127, 9.36, 15.492], [10.545, 0.824, 17.816], [2.901, 7.725, 23.051], [0.413, 10.388, 15.403], [6.748, 6.171, 17.689], [5.563, 5.978, 21.941], [6.678, 4.229, 21.651], [8.149, 7.727, 23.043], [7.036, 0.668, 15.78], [6.788, 2.293, 17.236], [4.154, 0.729, 21.463], [7.693, 8.045, 18.285], [7.002, 5.979, 23.466], [4.195, 9.481, 23.42], [9.377, 7.562, 19.304], [4.153, 7.732, 21.464], [3.973, 7.705, 19.287], [8.151, 0.729, 23.04], [1.43, 0.727, 21.659], [0.317, 9.476, 21.944], [3.166, 3.465, 17.905], [9.391, 4.288, 19.37], [3.125, 5.944, 19.068], [5.564, 2.478, 21.942], [1.439, 3.575, 11.417], [10.396, 2.641, 14.053], [5.991, 4.266, 17.9], [1.428, 4.229, 21.664], [1.754, 5.976, 23.482], [4.197, 5.978, 23.418], [10.328, 9.494, 19.759], [7.002, 9.479, 23.469], [10.497, 7.97, 17.649], [0.223, 2.501, 19.828], [9.399, 4.234, 21.458], [4.15, 4.232, 21.461], [9.443, 5.977, 23.422], [8.013, 0.241, 18.025], [1.43, 7.722, 21.662], [1.379, 1.316, 14.587], [5.563, 9.479, 21.945], [1.372, 2.55, 18.048], [4.477, 7.111, 12.897], [6.679, 7.729, 21.652], [5.449, 2.756, 15.778], [5.772, 5.813, 13.666], [8.386, 2.764, 11.753], [8.739, 9.047, 12.595], [3.531, 3.329, 15.835], [9.519, 7.374, 15.945], [5.366, 6.168, 15.588], [5.478, 0.672, 17.758], [5.297, 0.897, 14.738], [8.586, 2.593, 16.323], [2.797, 4.799, 14.733], [4.007, 7.784, 15.857], [3.321, 1.476, 14.942], [8.152, 5.768, 19.104], [8.267, 5.935, 16.355], [9.998, 3.902, 15.735], [2.53, 0.842, 18.268], [1.339, 2.744, 16.072], [8.139, 2.649, 19.089], [10.365, 2.559, 12.113], [9.081, 0.426, 16.133]]}, "run_times": ["melt and quench of 2 cells with the learned potential PET-MAD, 64 runs (165 atoms): 1,986 to 4,777 s each on 4 vCPUs (AMD EPYC, Intel Xeon).", "r²SCAN relaxation, 128 runs (165 atoms): 116 to 967 s each on 16 vCPUs (AMD EPYC, Intel Xeon).", "HSE06 single point, 4 runs (165 atoms): 430 to 681 s each on 16 vCPUs (AMD EPYC)."]}